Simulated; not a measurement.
{"formula": "CaMg8Ir4", "space_group": "I4/mmm", "property": "Mössbauer parameters", "of": {"nucleus": "193Ir"}, "method": {"name": "r²SCAN", "program": "dft", "known_error": "These runs use's own PAW data, which differ from the ground state's."}, "notes": ["Spin–orbit coupling is left out, which can move the gradients at and beside Ir. In our tests it moved some heavy elements' by next to nothing, and Bi's in Bi₂Se₃ by over half."], "structure": {"cell": {"a": 9.134, "c": 5.7}, "sites": [["Ca", "2a", 0, 0, 0], ["Mg", "8i", 0.3271, 0, 0], ["Mg", "8j", 0.2737, 0.5, 0], ["Ir", "8f", 0.25, 0.25, 0.25]], "relaxed_in": "r²SCAN", "starting_structure": "a calculated one from the Alexandria database"}, "values": {"sites": {"Ir": {"isomer_shift_mm_per_s": 0.4, "quadrupole_splitting_mm_per_s": -6.81, "Vzz_1e21_V_per_m2": -44.1, "asymmetry": 0.09, "Vzz_axis": "along c (towards a neighbouring Ir)"}}}, "ground_state": {"method": "r²SCAN", "program": "dft", "energy_above_hull_meV_per_atom": 36, "magnetic_order": "none"}, "notes_on_the_results": {"notes": ["The parameters are for atoms at rest. Velocities are for the γ ray of 73 keV. The splitting has the sign of eQVzz, for the ground level's tabulated quadrupole moment Q of +751 mb (Stone, IAEA, INDC(NDS)-0833, 2021).", "By Löwdin's projections in the DFT code, Ir's d orbitals hold 8.64 electrons, and dxy + dx²−y² − (dxz + dyz)/2 − dz² is +0.14, with z along the axis of Vzz. These counts move charge from anions to cations, so they compare only between sites with like neighbours, and to about 0.03 electron. A positive imbalance makes Vzz more positive, but uneven p orbitals, which aren't counted, often outweigh it.", "The isomer shift is against Ir metal, from the density at the nucleus by a straight line that is fitted to the measured shifts of 7 sites. So few sites make the known error itself unsure, and five of them are complex ions, which we calculated in salts of our own choice."]}, "run_times": {"this_property": ["r²SCAN single point with electric field gradients (13 atoms, 864 k-points): 37 s on 4 vCPUs (Intel Xeon).", "r²SCAN single point with electric field gradients on a coarser k-mesh as a check (13 atoms, 360 k-points): 17 s on 4 vCPUs (Intel Xeon).", "r²SCAN single point (13 atoms, 360 k-points): 25 s on 4 vCPUs (AMD EPYC).", "Together these used 5.3 vCPU-minutes."]}}